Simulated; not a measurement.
{"formula": "HgGa4Sb4Te", "space_group": "R3m", "property": "point defect", "of": {"defect": "Si on Ga's site", "site": ["Ga", "3a", 0, 0, 0.3993]}, "method": {"name": "DD-RSH-CAM supercell at one k-point, with the atoms held where r²SCAN+rVV10 left them after a search in PBEsol, and corrected for its size", "program": "VASP 6.6.1, with our DFT code for the band gap and the permittivities, and pydefect 0.10.1 for the correction", "known_error": "Seventeen donors' levels were 0.19 eV from measured ones on average, but the six deeper than 0.1 eV were 0.4 off and the worst 1.7."}, "notes": ["Those differ slightly, which adds to the error of any difference between the runs, and can by itself fail a check.", "A shallow level's depth isn't the hybrid's own, since the model takes its mass and permittivity from the study in r²SCAN.", "The remaining notes are on the crystal's structure and ground state.", "Without spin–orbit coupling, a narrow gap in r²SCAN+rVV10 of a compound of Sb, Te, Hg or Tl can be too wide as well as too narrow.", "With spin–orbit coupling a gap in r²SCAN+rVV10 is usually too narrow, so it needn't be nearer the real one than the gap without."], "caution": "Some of these results are doubtful; see the notes after them.", "structure": {"cell": {"a": 4.352, "c": 54.059}, "sites": [["Hg", "3a", 0, 0, 0], ["Ga", "3a", 0, 0, 0.196], ["Ga", "3a", 0, 0, 0.3993], ["Ga", "3a", 0, 0, 0.594], ["Ga", "3a", 0, 0, 0.7976], ["Sb", "3a", 0, 0, 0.0502], ["Sb", "3a", 0, 0, 0.245], ["Sb", "3a", 0, 0, 0.4483], ["Sb", "3a", 0, 0, 0.8466], ["Te", "3a", 0, 0, 0.6425]], "relaxed_in": "r²SCAN+rVV10", "starting_structure": "a calculated one, made by putting other elements into a structure from the Materials Project or the Crystallography Open Database and relaxing it with the learned potential PET-OMat"}, "values": {"host_band_gap_eV": 0.69, "stable_charges": [1, 0], "transition_levels": [{"charges": "+1/0", "above_valence_band_eV": 0.69, "below_conduction_band_eV": 0.0, "kind": "shallow donor"}]}, "ground_state": {"method": "r²SCAN+rVV10", "program": "our DFT code", "energy_above_hull_meV_per_atom": 15, "magnetic_order": "none"}, "notes_on_the_results": {"notes": ["Charges from +1 to −1 were calculated, in a supercell of 70 atoms whose images lie 11.5 Å apart. There, at one mean-value k-point, away from Γ, VASP relaxed 13 defect structures with PBEsol, and then, with r²SCAN+rVV10, the best at each charge that the defect held. A relaxation stops, often at its first step in the second functional, once it is predicted to gain under 4 meV more in the first or 8 meV in the second, and that gain is counted. One that runs out of steps may have up to 50 meV left. The size correction (after Kumagai and Oba) uses a static permittivity of 15.3 to 15.4 by axis, from our DFT code's perturbation theory with r²SCAN. That functional gives this crystal a direct gap of only 0.22 eV, so the permittivity is a rough one, from a coarse k-mesh that avoids the points of high symmetry. Of three sites it is on the one that is lowest at a charge of +1, by 0.08 and 0.14 eV in PBEsol. Its other charges were started only there, and on another site its levels may differ. Of the four sites that Ga has, only three were calculated.", "VASP then ran DD-RSH-CAM on two of the defect's structures and on the perfect cell, with the atoms held. Those are the states that were stable in r²SCAN or might become so, and the hybrid hasn't tested any other charge. The valence-band top is the perfect cell's highest level, moved by r²SCAN's step from its k-point to the true top, and the gap of 0.7 eV is DD-RSH-CAM's by our DFT code. Spin–orbit coupling is left out, and may narrow that gap by up to a few tenths of an eV. DD-RSH-CAM's share of exact exchange falls from 100% at short range to 6% at long range, which is the inverse of the crystal's electronic permittivity, and is half way between at 0.4 Å.", "As the Fermi level rises through the gap, the defect's charge goes from +1 to 0. (+1/0) is shallow: no deeper state of its electron was found, and a hydrogen-like model with a calculated band mass of 0.054 free-electron masses binds it by under 0.01 eV. No negative state was found to be stable in the gap.", "Counting from the valence-band top, the study from r²SCAN+rVV10's energies, in HSE06's gap of 0.6 eV, has (+1/0) shallow, under 0.01 eV from the conduction-band bottom by a hydrogen-like model.", "At a charge of +1, it has 4 Sb at 2.61 to 2.64 Å, where Ga had 4 Sb at 2.65 Å.", "In DD-RSH-CAM some of the charge is in a band at a charge of 0, so that state is left out.", "At a charge of −1 the extra electrons spread widely from each of the search's usual starting structures that settled in PBEsol, whose conduction band lies too low. So four distorted starting structures were relaxed again at a k-point where that band lies 0.51 eV higher. The lowest structure that kept those electrons localised was relaxed in r²SCAN+rVV10 at the usual k-point, and kept them there too.", "These further numbers aren't settled. A state at a charge of 0 isn't counted, since some of the charge is in a band. If it is counted, then by DD-RSH-CAM's own states, at +1 and 0, (+1/0) lies 0.34 eV inside the conduction band. The energy of so spread an electron depends on the cell. At its one k-point, the perfect crystal's lowest empty level lies 0.63 eV above the conduction-band bottom, and the electron gains up to 0.09 eV by exchange with itself.", "With so narrow a gap in r²SCAN the bands are far from parabolic, so the band mass is rough, and so is a shallow level's depth. Only the nearest neighbours are listed, so longer bonds may be left out."]}, "run_times": {"this_property": ["Our DFT code, r²SCAN DFPT permittivity and Born charges with their ground state (10 atoms, 169 k-points, 1,352-point k-mesh for the density and further k-points of its own for the field's response): 4.0 min on 16 vCPUs (AMD EPYC).", "Our DFT code, RPA@r²SCAN dielectric matrix at one q-point with its ground state (10 atoms, 4 k-points, 1,233 empty bands, 150 eV screening cutoff): 29 s on 16 vCPUs (AMD EPYC).", "Our DFT code, DD-RSH-CAM single point (10 atoms, 64 k-points): 2.1 min on 16 vCPUs (Intel Xeon).", "Our DFT code, DD-RSH-CAM's screened stand-in single point with band energies, 2 runs (10 atoms, 64 k-points, bands at 3 k-points): 2.0 to 2.2 min each on 16 vCPUs (AMD EPYC).", "Our DFT code, r²SCAN single point, 2 runs (10 atoms): 8 s (49 k-points) and 14 s (169 k-points) on 4 vCPUs (AMD EPYC).", "Our DFT code, r²SCAN single point with band energies, 3 runs (10 atoms, 100 k-points): from 12 s (bands at 3 k-points) to 18 s (bands at 55 k-points) on 4 vCPUs (AMD EPYC), summing to 47 s.", "Our DFT code, HSE06 single point with band energies, 2 runs (10 atoms, 64 k-points, bands at 3 k-points): 2.3 to 2.4 min each on 16 vCPUs (AMD EPYC).", "Our DFT code, r²SCAN single point with band energies (10 atoms, 100 k-points, bands at 4 k-points): 12 s on 4 vCPUs (Intel Xeon 6975P-C).", "Our DFT code, r²SCAN DFPT permittivity and Born charges with their ground state (10 atoms, 25 k-points): 5.8 min on 4 vCPUs (AMD EPYC 9R45).", "Our DFT code, r²SCAN DFPT Γ-point phonons with their ground state (10 atoms, 25 k-points): 52 min on 4 vCPUs (Intel Xeon 6975P-C).", "pydefect, finite-size charge corrections, 14 runs: 2 to 4 s each on 4 vCPUs, summing to 30 s.", "Its runs, timed or not, include those on the perfect crystal, and the semilocal search for the defect's structures."]}}